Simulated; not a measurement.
{"formula": "Nd2Ti2O5S2", "space_group": "I4/mmm", "property": "elastic stiffness", "method": {"name": "r²SCAN, from the stresses under strains of about 1% with the atoms relaxed, at 0 K", "program": "our DFT code", "known_error": "In our tests of r²SCAN on semiconductors and insulators without moments, the bulk modulus was typically 6% from the measured one (167 crystals), and the shear modulus 4%, mostly too high (57)."}, "notes": ["The constants are the independent ones, in Voigt's notation, with x along a and y in the plane of a and b.", "The first three moduli are a polycrystal's, as Hill's means of Reuss's and Voigt's bounds, and they give the sound speeds and the Debye temperature. The hydrostatic bulk modulus is a single crystal's, in the limit of zero pressure. The minimum conductivity is Cahill's estimate of what vibrations alone would carry in the same solid fully disordered, at high temperature, and isn't the crystal's.", "An elastically stable crystal can still have unstable vibrations.", "With 4f held in the core, any softening from those electrons' order or their response to a strain is left out. In our tests on 19 such crystals of trivalent lanthanides, eight of them elements, the bulk modulus was typically 4% from the measured one.", "The remaining notes are on the crystal's structure and ground state.", "Nd is calculated as trivalent, with its 4f electrons held in the core, so their moment and levels are left out. Its PAW file is pslibrary's, regenerated with an added f projector that was set by agreement with VASP.", "The gap in r²SCAN is typically 20 to 30% too narrow, by our tests."], "structure": {"cell": {"a": 3.847, "c": 23.306}, "sites": [["Nd", "4e", 0, 0, 0.3349], ["Ti", "4e", 0, 0, 0.0769], ["O", "2a", 0, 0, 0], ["O", "8g", 0, 0.5, 0.0958], ["S", "4e", 0, 0, 0.2032]], "relaxed_in": "r²SCAN", "starting_structure": "a measured one from the Crystallography Open Database"}, "values": {"bulk_modulus_GPa": 136, "shear_modulus_GPa": 62.6, "young_modulus_GPa": 163, "poisson_ratio": 0.3, "elastically_stable": true, "elastic_constants_GPa": {"C11": 254, "C12": 92.6, "C13": 96.6, "C33": 166, "C44": 45.6, "C66": 116}, "density_g_per_cm3": 5.09, "hydrostatic_bulk_modulus_GPa": 133, "bulk_modulus_bounds_GPa": [133, 138], "shear_modulus_bounds_GPa": [57.9, 67.3], "universal_anisotropy_index": 0.85, "bulk_over_shear_modulus": 2.17, "young_moduli_along_x_y_z_GPa": [191, 191, 112], "linear_compressibilities_along_x_y_z_per_TPa": [1.79, 1.79, 3.94], "longitudinal_sound_speed_km_per_s": 6.56, "transverse_sound_speed_km_per_s": 3.51, "mean_sound_speed_km_per_s": 3.92, "debye_temperature_K": 466, "minimum_lattice_thermal_conductivity_W_per_m_K": 1.2}, "ground_state": {"method": "r²SCAN", "program": "our DFT code", "energy_above_hull_meV_per_atom": 0, "magnetic_order_without_4f_moments": "none"}, "run_times": {"this_property": ["Our DFT code, r²SCAN relaxation in a fixed cell for the elastic constants, 4 runs (11 atoms, 128 k-points): from 13 s (5 steps) to 17 s (6 steps) on 16 vCPUs (AMD EPYC), summing to 61 s.", "Our DFT code, r²SCAN relaxation in a fixed cell for the elastic constants (11 atoms, 128 k-points, 2 steps): 15 s on 4 vCPUs (AMD EPYC).", "Together these used 17 vCPU-minutes."]}}